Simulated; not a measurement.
{"formula": "NbPd12In3", "space_group": "P4/mmm", "property": "electric field gradients and quadrupole couplings", "method": {"name": "r²SCAN", "program": "our DFT code", "known_error": "In our tests on 74 crystals, 83 quadrupole couplings of various elements lay typically 10% from the measured ones, and within 25% four times in five, though small ones can be far off."}, "notes": ["The gradients are for atoms at rest. Vzz is the tensor's principal value of largest size. A coupling is the size of eQVzz/h, for the isotope's tabulated quadrupole moment Q (Stone, IAEA, INDC(NDS)-0833, 2021). A site's number counts its element's sites in the structure's order.", "Spin–orbit coupling is left out, which can move the gradients at and beside In. In our tests it moved some heavy elements' by next to nothing, and Bi's in Bi₂Se₃ by over half."], "caution": "Some of these results are doubtful; see the notes after them.", "values": {"sites": {"Nb": {"Vzz_1e21_V_per_m2": 0.42, "asymmetry": 0.0, "isotope": "93Nb", "quadrupole_coupling_size_MHz": 3.23, "highest_NQR_line_MHz": 0.539}, "Pd1": {"Vzz_1e21_V_per_m2": -9.86, "asymmetry": 0.0, "isotope": "105Pd", "quadrupole_coupling_size_MHz": 157, "highest_NQR_line_MHz": 47.2}, "Pd2": {"Vzz_1e21_V_per_m2": -6.24, "asymmetry": 0.0, "isotope": "105Pd", "quadrupole_coupling_size_MHz": 99.7, "highest_NQR_line_MHz": 29.9}, "Pd3": {"Vzz_1e21_V_per_m2": -6.06, "asymmetry": 0.0, "isotope": "105Pd", "quadrupole_coupling_size_MHz": 96.7, "highest_NQR_line_MHz": 29.0}, "Pd4": {"Vzz_1e21_V_per_m2": -8.47, "asymmetry": 0.25, "isotope": "105Pd", "quadrupole_coupling_size_MHz": 135, "highest_NQR_line_MHz": 40.1}, "Pd5": {"Vzz_1e21_V_per_m2": -5.1, "asymmetry": 0.31, "isotope": "105Pd", "quadrupole_coupling_size_MHz": 81.3, "highest_NQR_line_MHz": 24.0}, "In1": {"Vzz_1e21_V_per_m2": 0.0}, "In2": {"Vzz_1e21_V_per_m2": 1.0, "asymmetry": 0.0, "Vzz_axis": "along c", "isotope": "115In", "quadrupole_coupling_size_MHz": 18.7, "highest_NQR_line_MHz": 3.11}}}, "structure": {"cell": {"a": 3.97, "c": 16.04}, "sites": [["Nb", "1a", 0, 0, 0], ["Pd", "1c", 0.5, 0.5, 0], ["Pd", "1d", 0.5, 0.5, 0.5], ["Pd", "2h", 0.5, 0.5, 0.2451], ["Pd", "4i", 0, 0.5, 0.118], ["Pd", "4i", 0, 0.5, 0.3735], ["In", "1b", 0, 0, 0.5], ["In", "2g", 0, 0, 0.2507]], "relaxed_in": "r²SCAN", "starting_structure": "a calculated one from the Alexandria database"}, "ground_state": {"method": "r²SCAN", "program": "our DFT code", "energy_above_hull_meV_per_atom": 7, "magnetic_order": "none"}, "notes_on_the_results": {"notes": ["By Löwdin's projections, In2's p orbital along the axis of Vzz holds 0.68 electrons, and the two across it 0.67 each on average. These counts move charge from anions to cations, so they compare only between sites with like neighbours, and to about 0.03 electron. In our tests an imbalance of under 0.2 electron followed the gradient poorly.", "At In1, Vzz is under 0.005 in size, and is counted as zero.", "The gradient at Pd1, Pd2, Pd3, Pd4 and Pd5 is what is left of large parts that cancel. In our repeats of gradients over 0.3 × 10²¹ V/m² that passed our other checks, our DFT code's and VASP's sizes differed by over a quarter at 3 of 36 sites of Pd and 12 of 55 of Pt.", "At Nb, Pd1, Pd2, Pd3, Pd4 and Pd5, a coarser mesh of k-points may change the gradient by up to a quarter, or by 0.04 × 10²¹ V/m² where it is small."]}, "run_times": {"this_property": ["Our DFT code, r²SCAN single point with electric field gradients (16 atoms, 768 k-points): 30 s on 16 vCPUs (Intel Xeon).", "Our DFT code, r²SCAN single point with electric field gradients (16 atoms, 324 k-points): 27 s on 4 vCPUs (AMD EPYC).", "Our DFT code, r²SCAN single point (16 atoms, 864 k-points): 48 s on 16 vCPUs (Intel Xeon).", "Together these used 23 vCPU-minutes."]}}